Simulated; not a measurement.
{"formula": "ZnGa2Po4", "space_group": "P-42m", "property": "band gap", "method": {"name": "HSE06, without phonons or spin–orbit coupling, but for the values that name the coupling", "program": "dft", "known_error": "We have no test against measurement on compounds of Po or At, and in our tests on 56 of Tl, Pb or Bi, HSE06 without spin–orbit coupling missed the measured gap by 0.5 eV on average, and was usually too wide."}, "notes": ["The change that spin–orbit coupling makes to the gap is from HSE06 made self-consistent with it.", "In our tests on 16 gaps under 4 eV, HSE06 with the coupling was 0.2 eV narrower than measured on average, and it can be 1 eV narrower in an ionic crystal.", "The remaining notes are on the crystal's structure and ground state.", "Nearly all the compounds of Po from which the hull is built are copies of like elements' compounds, so a missing competing phase is likelier than usual."], "caution": "Some of these results are doubtful; see the notes after them.", "values": {"band_gap_eV": 0.5, "gap_type": "direct", "valence_top_at": "Γ", "conduction_bottom_at": "Γ", "least_direct_gap_eV": 0.5, "band_gap_with_spin_orbit_eV": 0.0}, "structure": {"cell": {"a": 6.103, "c": 6.156}, "sites": [["Zn", "1a", 0, 0, 0], ["Ga", "2f", 0.5, 0, 0.5], ["Po", "4n", 0.2715, 0.2715, 0.2269]], "relaxed_in": "r²SCAN+rVV10", "starting_structure": "a guess, made by putting other elements into another crystal's structure, with its cell estimated from like compounds, by learned potentials and a fit to DFT's volumes"}, "ground_state": {"method": "r²SCAN+rVV10", "program": "dft", "energy_above_hull_meV_per_atom": 7, "band_gap_eV": 0.26, "band_gap_with_spin_orbit_eV": 0.0, "magnetic_order": "none"}, "notes_on_the_results": {"notes": ["With the coupling, any gap is under 0.05 eV.", "The remaining notes are on the crystal's structure and ground state.", "The crystal lies 7 meV per atom above another structure of this formula, one built by analogy with a form of ZnGa₂Te₄, in space group I-4."]}, "run_times": {"this_property": ["HSE06 single point with band energies, 4 runs (7 atoms): from 32 s (54 k-points, bands at 2 k-points) to 75 s (5×5×5 k-mesh, bands at 5 k-points) on 16 vCPUs (Intel Xeon), summing to 3.5 min.", "HSE06+SOC single point with band energies (7 atoms, 54 k-points, bands at 2 k-points): 3.8 min on 32 vCPUs (Intel Xeon).", "Together these used 3.0 vCPU-hours."]}}